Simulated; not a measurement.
{"formula": "Sr2CaIn2As4", "space_group": "C2/m", "property": "relaxed structure and formation energy", "method": {"name": "r²SCAN+rVV10", "program": "dft"}, "notes": ["A learned potential took the relaxation's first steps, and DFT finished it. No distortion of lower symmetry was looked for, except any that an order of spins or orbitals brings, so the crystal may be unstable against one.", "The hull is built from a list of measured and predicted phases of these elements, in the same method. Most of those were relaxed by a learned potential and then loosely by DFT, which in a few left the potential's cell as it was.", "A label such as As1 counts that element's sites, in the structure's order.", "Our list of phases has no other structure of this formula, so none was compared."], "caution": "Some of these results are doubtful; see the notes after them.", "values": {"formation_energy_eV_per_atom": -0.997, "energy_above_hull_meV_per_atom": 60, "cohesive_energy_eV_per_atom": 3.62, "band_gap_eV": 0.46, "gap_is_direct": false, "least_direct_gap_eV": 0.64, "density_g_per_cm3": 5.11, "volume_Å3_per_atom": 26.91, "magnetic_order": "none", "dimensions_of_bonding": 3, "is_polar": false, "nearest_neighbours_Å": {"In–As": 2.58, "Ca–As": 3.01, "Sr–As": 3.22}, "neighbours": {"Sr": "7 As at 3.22 to 3.36 Å", "Ca": "6 As (4 at 3.01 and 2 at 3.38 Å) [CaAs₆ octahedron, uneven bonds]", "In": "4 As (1 at 2.58, 2 at 2.68 and 1 at 2.87 Å) [InAs₄ tetrahedron, uneven bonds, angles 98 to 121°]", "As1": "3 In (2 at 2.68 and 1 at 2.87 Å), 3 Sr (1 at 3.24 and 2 at 3.36 Å) and 1 Ca at 3.38 Å", "As2": "1 In at 2.58 Å, 2 Ca at 3.01 Å and 4 Sr (2 at 3.22 and 2 at 3.33 Å)"}, "shortest_distances_of_other_pairs_Å": {"In–In": 3.4, "Ca–In": 3.42, "Sr–Sr": 3.75, "Sr–In": 3.86, "Sr–Ca": 3.97}, "lowest_mixture_of_other_formulas": [{"formula": "Sr3In2As4", "space_group": "Pnnm", "share_of_atoms": 0.667, "formation_energy_eV_per_atom": -1.067, "structure_is_by_analogy": true}, {"formula": "Ca3In2As4", "space_group": "Pnnm", "share_of_atoms": 0.333, "formation_energy_eV_per_atom": -1.04, "structure_is_from": "the Materials Project"}], "energy_above_that_mixture_meV_per_atom": 60}, "structure": {"cell": {"a": 16.069, "b": 4.22, "c": 7.514, "beta": 108.08}, "sites": [["Sr", "4i", 0.1218, 0, 0.5473], ["Ca", "2a", 0, 0, 0], ["In", "4i", 0.3331, 0, 0.0019], ["As", "4i", 0.2174, 0, 0.2253], ["As", "4i", 0.4797, 0, 0.2697]], "relaxed_in": "r²SCAN+rVV10", "before_relaxation": {"source": "a calculated one from the Alexandria database", "space_group": "C2/m", "cell": {"a": 16.276, "b": 4.284, "c": 7.527, "beta": 107.46}, "sites": [["Sr", "4i", 0.123, 0, 0.5497], ["Ca", "2a", 0, 0, 0], ["In", "4i", 0.3338, 0, 0.0009], ["As", "4i", 0.2174, 0, 0.227], ["As", "4i", 0.4796, 0, 0.2744]]}}, "notes_on_the_results": {"notes": ["With a gap as narrow as this crystal's, r²SCAN+rVV10 can put the wrong valley lowest, as it does in Ge.", "Through its 7 As, Sr shares faces with 3 Sr and 1 Ca, edges with 4 Sr, 1 Ca and 3 In, and corners with 6 Ca and 7 In. Through its 6 As, Ca shares faces with 2 Sr, edges with 2 Sr, 2 Ca and 4 In, and corners with 12 Sr and 2 In. Through its 4 As, In shares edges with 3 Sr, 2 Ca and 2 In, and corners with 7 Sr, 1 Ca and 2 In (In–As–In 104°).", "The formation energy is relative to fcc Sr (ferromagnetic in r²SCAN+rVV10, unlike the real metal; the moments lower that metal by about 8 meV per Sr atom), fcc Ca, fcc In and grey As.", "No moments survive from a start with parallel spins.", "The band gap is indirect, from a point near k = (1, 0.1, 0) to the zone-boundary point k = (1, 0, −0.5). The least direct gap lies at the zone-boundary point k = (1, 0, −0.5). Here k is in the reciprocal axes of the conventional cell.", "In r²SCAN+rVV10, a gap as narrow as this crystal's is often half the real one, or less."], "on_the_method": {"known_error": "On compounds with a large volume per atom in our tests, it missed measured formation enthalpies by 0.06 eV per atom and volumes by 1.7% on average. Its competing phases and elements may have used any of our builds. Put on one zero, their energies agreed within 0.13 meV per atom in nine of ten, but about one magnetic run in fifty ended in another state."}}, "run_times": {"relaxation_and_ground_state": ["The learned potential PET-MAD, first guess at the structure, which DFT may not use (9 atoms): 16 s on 4 vCPUs (Intel Xeon).", "r²SCAN+rVV10 single point, 2 runs (9 atoms): 15 s (36 k-points, spin-polarised) and 24 s (160 k-points) on 4 vCPUs (AMD EPYC).", "r²SCAN+rVV10 relaxation (9 atoms, 80 k-points, 6 steps): 11 s on 16 vCPUs (AMD EPYC).", "r²SCAN+rVV10 single point with band energies, 2 runs (9 atoms, 96 k-points): 8 s (bands at 42 k-points) and 15 s (bands at 178 k-points) on 16 vCPUs (AMD EPYC).", "r²SCAN+rVV10 single point with band energies (9 atoms, 96 k-points, bands at 15 k-points): 16 s on 4 vCPUs (AMD EPYC).", "Together these used 14 vCPU-minutes."]}}